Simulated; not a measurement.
{"formula": "NaSbS2", "space_group": "C2/c", "property": "the gap and the moments in a hybrid functional", "method": {"name": "a hybrid functional, starting from the crystal as relaxed in r²SCAN", "program": "dft", "settings": {"hybrid": "PBE0"}, "run_in": "PBE0", "as_run": ["The DFT code calculated the crystal as relaxed in r²SCAN, with no atom moved, in PBE0, which has 25% exact exchange at every range, with the rest of exchange and correlation from PBE."], "in_general": "Bands and any moments are made self-consistent in the hybrid from the ground state's magnetic order, with atoms held and without spin–orbit coupling. The less a crystal screens, the more exact exchange it needs. In our tests against 125 nonmagnetic solids' measured gaps, HSE06 was mostly nearer where PBE0 gave under 5 eV, which averaged 0.5 too wide. PBE0 was nearer above. Beyond 6.5 eV both fell short. The DFT code gives the levels and the moments, and our own scripts find the band edges among them.", "caveats": ["It was published in P-1, but has C2/c within 0.1 Å."]}, "notes": ["The DFT code calculated the crystal as relaxed in r²SCAN, with no atom moved, in PBE0, which has 25% exact exchange at every range, with the rest of exchange and correlation from PBE."], "structure": {"cell": {"a": 8.285, "b": 8.328, "c": 6.863, "beta": 124.58}, "sites": [["Na", "4e", 0, 0.1343, 0.25], ["Sb", "4e", 0, 0.6015, 0.25], ["S", "8f", 0.2213, 0.4114, 0.2407]], "relaxed_in": "r²SCAN", "starting_structure": "a measured one from the Crystallography Open Database"}, "values": {"band_gap_by_PBE0_in_eV": 2.19}, "notes_on_the_results": {"notes": ["Band gap (PBE0): 2.19 eV, indirect, from the zone-boundary point k = (0, 1, 0) to a point near k = (0.95, 0, −0.56). The least direct gap is 2.21 eV, at the zone-boundary point k = (0, 1, 0). r²SCAN's own gap is 1.20 eV, and its least direct gap is 1.25 eV. Here k is in the reciprocal axes of the conventional cell."]}, "run_times": {"this_calculation": ["PBE0 single point with band energies (8 atoms, 100 k-points, bands at 5 k-points): 36 s on 16 vCPUs (AMD EPYC)."]}}